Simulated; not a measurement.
{"formula": "C5H4O2N2", "space_group": "P2_1/m", "property": "band gap under pressure", "method": {"name": "r²SCAN+rVV10, from cells of slightly less and more volume with the shape and atoms relaxed, at 0 K", "program": "dft", "known_error": "In our tests of r²SCAN on nine mostly stiff crystals without moments, the gap's dE/d ln V was on average 1.0 eV from the measured one and its dE/dP 7 meV per GPa, though a soft crystal's error per GPa can be many times that."}, "notes": ["Its molecules, chains or layers are only weakly bound to one another, so the modulus, and any slope per GPa, is rough.", "The remaining notes are on the crystal's structure and ground state.", "In a crystal of molecules, the gap in r²SCAN+rVV10 was typically 35 to 45% narrower than by G₀W₀ in our tests."], "values": {"gap_slope_with_pressure_meV_per_GPa": -63.2, "gap_slope_with_log_volume_eV": 1.01, "least_direct_gap_slope_with_log_volume_eV": 1.09, "hydrostatic_bulk_modulus_GPa": 15.9}, "structure": {"cell": {"a": 5.914, "b": 5.963, "c": 7.416, "beta": 111.28}, "sites": [["C", "2e", 0.0889, 0.25, 0.3326], ["C", "2e", 0.6377, 0.25, 0.0702], ["C", "2e", 0.6806, 0.25, 0.2666], ["C", "2e", 0.8055, 0.25, 0.8066], ["C", "2e", 0.8407, 0.25, 0.0178], ["H", "2e", 0.2702, 0.25, 0.4423], ["H", "2e", 0.4552, 0.25, 0.9636], ["H", "2e", 0.5346, 0.25, 0.3217], ["H", "2e", 0.9625, 0.25, 0.621], ["O", "2e", 0.0071, 0.25, 0.771], ["O", "2e", 0.6018, 0.25, 0.683], ["N", "2e", 0.067, 0.25, 0.1482], ["N", "2e", 0.906, 0.25, 0.3976]], "relaxed_in": "r²SCAN+rVV10", "starting_structure": "a measured one from the Crystallography Open Database"}, "ground_state": {"method": "r²SCAN+rVV10", "program": "dft", "energy_above_hull_meV_per_atom": 229, "band_gap_eV": 3.09, "magnetic_order": "none"}, "notes_on_the_results": {"notes": ["With 2% less and more volume (steps of 0.02 in ln V), and the shape and atoms relaxed, the pressure changes by +0.34 and −0.29 GPa, which is a bulk modulus of 15.9 GPa. Each 1% of volume changes a by 0.36%, b by 0.60% and c by 0.08%, and the angles too.", "The r²SCAN+rVV10 gap changes by −20 meV when squeezed and by +20 meV when stretched, so dE/d ln V is 1.01 eV and dE/dP is −63.2 meV per GPa.", "The least direct gap changes by −22 meV when squeezed and by +21 meV when stretched, so its dE/d ln V is 1.09 eV and its dE/dP is −68.6 meV per GPa.", "The remaining notes are on the crystal's structure and ground state.", "Its volume ends 8% smaller and its cell's b ends 6% shorter than in the measured structure from which it began. The calculation leaves out thermal and zero-point expansion."]}, "run_times": {"this_property": ["r²SCAN+rVV10 relaxation in a fixed cell, 7 runs (26 atoms, 160 k-points): from 5 s (2 steps) to 37 s (7 steps) on 16 vCPUs, summing to 2.0 min.", "r²SCAN+rVV10 single point with band energies, 3 runs (26 atoms): from 4 s (36 k-points, bands at 48 k-points) to 6 s (48 k-points, bands at 52 k-points) on 16 vCPUs, summing to 14 s.", "Together these used 37 vCPU-minutes."]}}